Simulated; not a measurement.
{"material": "VRh₃ on Si(110)", "family": "metallic compounds on silicon and germanium", "design": {"semiconductor": "Si", "face": "(110)", "contact": "VRh3"}, "name": "VRh₃ on Si(110)", "semiconductor": "Si", "semiconductor_face": "(110)", "contact": "VRh3", "contact_structure": "relaxed from COD 1523066", "contact_space_group": "Pm-3m", "spin": "none, so any magnetic order is left out", "terminating_element": null, "segregated_element": null, "method": "Periodic cells of alternating semiconductor and contact, each with two interfaces and its own orientation of the contact, which takes the strain. The learned potential PET-MAD chose each cell's endings and arrangement. Our DFT code then relaxed all but the semiconductor's middle in r²SCAN (PAW, 480 eV). A barrier joins r²SCAN's Fermi level to the bulk's HSE06 band edges through the electrostatic potential in that middle, with spin–orbit coupling in the valence edge. It and the interface energy are means of the cell's two interfaces. The interface energy is against the bulk semiconductor and the strained contact, whose strain energy is the learned potential's, at the chemical potentials given, which are in the middle of any range that is left free, and against the pure element for any added atoms. That with no reservoir has each cell at the potentials that favour it least, of those that the two crystals allow. A relaxation has settled once its forces are under 0.12 eV/Å and the next step promises under 0.03 eV, or once they are under 0.35 eV/Å and two steps have gained under 0.03 eV.", "check_against_measurements": {"summary": "This method failed its comparison with measurements on such contacts. Against published barriers of 12 compound contacts on Si and Ge, half of them sputtered nitrides and most with one reading, it was 0.30 eV off (root mean square). The difference between two contacts was 0.36 eV off, which is worse than the 0.26 eV of predicting none, and had the right sign in only 7 of 18 pairs that differ by 0.2 eV or more. Three of the nitrides, including the worst miss, had an amorphous layer at the interface, which the calculation lacks, but it fails without them too. SiGe and interface energies are unchecked. So these values are this method's, and aren't known to be a real contact's.", "properties": {}}, "notes": ["every interface is clean and at 0 K; the search lets the outer 3 to 4 Å of each crystal mix, which for a reactive metal can take up most or all of the contact, as that may be only 11 Å thick", "the search is short and can miss the lowest arrangement, and the barriers have no image lowering or band bending", "the k-mesh is shifted to leave out the zone's centre, so states at a band's very edge aren't sampled; a negative barrier means that the Fermi level lies in the band, and its size is rough", "VASP supplied the band edges' small steps from the k-mesh to the true extrema, and the spin–orbit shift"], "caution": "Some of these results are doubtful; see the notes after them.", "electron_barrier_eV": 0.67, "hole_barrier_eV": 0.45, "hse06_band_gap_eV": 1.12, "interface_energy_J_per_m2": -1.19, "interface_energy_with_no_reservoir_J_per_m2": -0.76, "values_are": "means over the cells", "cells_without_a_result": 0, "barrier_standard_error_eV": 0.1, "barrier_standard_error_is": "from the 0.14 eV by which such a contact's cells usually scatter", "chemical_potentials_against_the_elements_eV": {"Si": 0.0, "V": -0.83, "Rh": -0.28}, "cells": [{"contact_face": "(110)", "contact_strains_percent": [1.9, 1.9], "area_angstrom2": 41.8, "formula": "Rh35Si53V8", "electron_barrier_eV": 0.63, "hole_barrier_eV": 0.49, "interface_energy_J_per_m2": -1.37, "k_mesh": [4, 4, 1], "largest_force_eV_per_angstrom": 0.062, "relaxation_settled": true, "thickest_mixed_layer_angstrom": 2.1, "contact_atoms": 43, "contact_atoms_over_3.6_angstrom_from_the_semiconductors": 20, "structure_from_the_learned_potential": {"lattice_angstrom": [[3.846, 5.44, 0.0], [-3.846, 5.44, 0.0], [1.723, -2.443, 38.165]], "species": ["Rh", "V", "Rh", "V", "Rh", "Rh", "Rh", "Rh", "Si", "Si", "Rh", "Rh", "Si", "Si", "Rh", "Rh", "Si", "Si", "Si", "Si", "Si", "Si", "Si", "Si", "Si", "Si", "Si", "Si", "Si", "Si", "Si", "Si", "Si", "Si", "Si", "Si", "Si", "Si", "Si", "Si", "Si", "Si", "Si", "Si", "Si", "Si", "Si", "Si", "Si", "Si", "Si", "Si", "Si", "Si", "Si", "Si", "Si", "Si", "Si", "Si", "Si", "Rh", "Rh", "Rh", "Si", "Si", "Si", "Si", "Rh", "Rh", "Rh", "Rh", "Rh", "V", "Rh", "V", "Rh", "Rh", "Rh", "Rh", "V", "V", "Rh", "Rh", "Rh", "Rh", "Rh", "Rh", "V", "V", "Rh", "Rh", "Rh", "Rh", "Rh", "Rh"], "cartesian_positions_angstrom": [[-0.088, 1.0, -15.234], [-0.063, 3.685, -15.154], [-0.076, 6.435, -15.187], [-0.056, 9.128, -15.062], [-1.995, 4.966, -13.879], [1.816, 4.955, -13.878], [-2.136, 7.675, -13.582], [2.026, 7.73, -13.502], [-0.074, 0.612, -12.933], [-0.028, 6.553, -12.857], [-0.045, 9.111, -12.412], [-0.155, 4.268, -12.108], [1.867, 3.099, -11.34], [-2.001, 3.348, -11.148], [1.983, 5.412, -11.126], [0.076, 1.757, -10.922], [0.225, 10.407, -9.984], [-0.081, 5.284, -9.913], [-1.843, 6.801, -9.579], [1.953, 7.083, -9.537], [0.007, 4.096, -7.791], [0.0, 9.517, -7.761], [1.926, 2.709, -7.671], [-1.92, 2.752, -7.537], [-1.918, 6.797, -5.759], [1.927, 6.766, -5.714], [-3.84, 5.434, -5.806], [-0.0, 5.424, -5.81], [0.0, 9.519, -3.846], [0.0, 4.08, -3.846], [1.923, 2.72, -3.846], [-1.923, 2.72, -3.846], [-1.923, 6.8, -1.923], [1.923, 6.8, -1.923], [-3.846, 5.44, -1.923], [0.0, 5.44, -1.923], [0.0, 9.519, 0.0], [0.0, 4.08, 0.0], [-1.923, 8.159, 0.0], [-1.923, 2.72, 0.0], [-1.923, 6.8, 1.923], [1.923, 6.8, 1.923], [-3.846, 5.44, 1.923], [0.0, 5.44, 1.923], [0.0, 9.519, 3.846], [0.0, 4.08, 3.846], [-1.923, 8.159, 3.846], [-1.923, 2.72, 3.846], [-1.937, 6.816, 5.805], [1.936, 6.768, 5.742], [-3.834, 5.422, 5.806], [-0.018, 5.479, 5.717], [-0.055, 4.089, 7.564], [1.934, 8.1, 7.652], [0.036, 9.477, 7.737], [1.867, 2.781, 7.722], [0.262, 5.112, 9.629], [1.86, 6.842, 9.648], [0.522, 10.12, 9.972], [1.421, 2.217, 9.981], [0.019, 7.738, 10.862], [-1.502, 5.734, 11.106], [-0.344, 1.001, 11.244], [0.437, 3.743, 11.506], [2.651, 4.223, 11.857], [-2.017, 4.049, 12.668], [-2.338, 7.333, 12.818], [1.684, 6.353, 12.856], [-0.03, 8.001, 13.281], [-0.277, 5.308, 13.747], [3.728, 5.252, 13.759], [-0.545, 2.571, 13.764], [-2.16, 6.762, 15.123], [1.614, 4.009, 15.104], [1.631, 6.623, 15.258], [-2.209, 4.002, 15.297], [-0.319, 5.342, 16.427], [3.613, 5.35, 16.435], [-0.282, 2.623, 16.425], [-0.262, 8.089, 16.363], [1.653, 6.721, 17.806], [-2.21, 6.728, 17.756], [-2.202, 3.988, 17.783], [1.649, 3.998, 17.689], [-0.26, 2.633, 19.068], [-0.298, 8.065, 19.035], [3.553, 5.354, 19.097], [-0.265, 5.355, 19.088], [1.65, 4.006, 20.377], [-2.193, 3.999, 20.398], [1.644, 6.734, 20.403], [-2.201, 6.706, 20.396], [3.562, 5.383, 21.768], [-0.275, 5.38, 21.757], [-0.302, 8.1, 21.671], [-0.262, 2.659, 21.686]]}, "structure_relaxed_in_r2scan": {"lattice_angstrom": [[3.846, 5.44, 0.0], [-3.846, 5.44, 0.0], [1.75, -2.548, 38.146]], "species": ["Rh", "V", "Rh", "V", "Rh", "Rh", "Rh", "Rh", "Si", "Si", "Rh", "Rh", "Si", "Si", "Rh", "Rh", "Si", "Si", "Si", "Si", "Si", "Si", "Si", "Si", "Si", "Si", "Si", "Si", "Si", "Si", "Si", "Si", "Si", "Si", "Si", "Si", "Si", "Si", "Si", "Si", "Si", "Si", "Si", "Si", "Si", "Si", "Si", "Si", "Si", "Si", "Si", "Si", "Si", "Si", "Si", "Si", "Si", "Si", "Si", "Si", "Si", "Rh", "Rh", "Rh", "Si", "Si", "Si", "Si", "Rh", "Rh", "Rh", "Rh", "Rh", "V", "Rh", "V", "Rh", "Rh", "Rh", "Rh", "V", "V", "Rh", "Rh", "Rh", "Rh", "Rh", "Rh", "V", "V", "Rh", "Rh", "Rh", "Rh", "Rh", "Rh"], "cartesian_positions_angstrom": [[-0.064, 1.129, -15.191], [-0.05, 3.789, -15.121], [-0.061, 6.573, -15.181], [-0.04, 9.249, -15.061], [-1.983, 5.105, -13.845], [1.844, 5.104, -13.854], [-2.062, 7.839, -13.594], [1.966, 7.89, -13.596], [-0.061, 0.763, -12.874], [-0.011, 6.569, -12.854], [-0.037, 9.258, -12.365], [-0.091, 4.201, -12.191], [1.956, 3.056, -11.272], [-1.974, 3.351, -11.191], [1.954, 5.41, -11.056], [0.07, 1.792, -10.797], [0.219, 10.415, -9.979], [-0.118, 5.139, -9.93], [-1.784, 6.76, -9.577], [1.884, 7.111, -9.555], [-0.003, 4.029, -7.786], [-0.015, 9.51, -7.75], [1.932, 2.664, -7.655], [-1.955, 2.72, -7.52], [-1.92, 6.778, -5.741], [1.912, 6.744, -5.697], [-3.848, 5.426, -5.799], [-0.008, 5.396, -5.818], [0.0, 9.519, -3.846], [0.0, 4.08, -3.846], [1.923, 2.72, -3.846], [-1.923, 2.72, -3.846], [-1.923, 6.8, -1.923], [1.923, 6.8, -1.923], [-3.846, 5.44, -1.923], [0.0, 5.44, -1.923], [0.0, 9.519, 0.0], [0.0, 4.08, 0.0], [-1.923, 8.159, 0.0], [-1.923, 2.72, 0.0], [-1.923, 6.8, 1.923], [1.923, 6.8, 1.923], [-3.846, 5.44, 1.923], [0.0, 5.44, 1.923], [0.0, 9.519, 3.846], [0.0, 4.08, 3.846], [-1.923, 8.159, 3.846], [-1.923, 2.72, 3.846], [-1.96, 6.813, 5.79], [1.914, 6.766, 5.735], [-3.855, 5.422, 5.795], [-0.039, 5.478, 5.707], [-0.096, 4.093, 7.551], [1.894, 8.095, 7.637], [-0.011, 9.472, 7.717], [1.828, 2.765, 7.705], [0.256, 5.098, 9.614], [1.822, 6.843, 9.637], [0.44, 10.093, 9.963], [1.381, 2.184, 9.968], [-0.011, 7.736, 10.895], [-1.55, 5.688, 11.068], [-0.374, 0.981, 11.209], [0.423, 3.713, 11.462], [2.601, 4.251, 11.898], [-1.96, 4.01, 12.68], [-2.327, 7.299, 12.793], [1.719, 6.472, 12.877], [-0.071, 8.051, 13.315], [-0.219, 5.315, 13.717], [3.78, 5.309, 13.732], [-0.454, 2.586, 13.805], [-2.109, 6.768, 15.131], [1.655, 4.04, 15.128], [1.687, 6.639, 15.267], [-2.166, 4.053, 15.3], [-0.274, 5.363, 16.412], [3.672, 5.356, 16.42], [-0.221, 2.645, 16.432], [-0.204, 8.102, 16.353], [1.691, 6.744, 17.824], [-2.169, 6.742, 17.755], [-2.155, 3.997, 17.785], [1.711, 4.01, 17.693], [-0.22, 2.657, 19.074], [-0.25, 8.082, 19.041], [3.61, 5.382, 19.082], [-0.223, 5.369, 19.075], [1.693, 4.019, 20.364], [-2.155, 4.002, 20.405], [1.688, 6.742, 20.403], [-2.153, 6.734, 20.403], [3.619, 5.381, 21.729], [-0.242, 5.378, 21.719], [-0.254, 8.119, 21.675], [-0.217, 2.671, 21.692]]}}, {"contact_face": "(110)", "contact_strains_percent": [1.9, 1.9], "area_angstrom2": 62.8, "formula": "Rh53Si78V15", "electron_barrier_eV": 0.72, "hole_barrier_eV": 0.4, "interface_energy_J_per_m2": -1.01, "rough_electron_barriers_at_the_semiconductors_upper_and_lower_faces_from_the_field_in_its_middle_eV": [0.81, 0.62], "depth_of_the_deepest_atom_whose_bonding_differs_from_the_bulks_angstrom": 3.9, "k_mesh": [4, 4, 1], "largest_force_eV_per_angstrom": 0.087, "relaxation_settled": true, "thickest_mixed_layer_angstrom": 2.9, "contact_atoms": 68, "contact_atoms_over_3.6_angstrom_from_the_semiconductors": 31, "structure_from_the_learned_potential": {"lattice_angstrom": [[3.846, 5.44, 0.0], [-7.693, 5.44, 0.0], [1.553, -5.487, 38.532]], "species": ["Rh", "Rh", "Rh", "Rh", "Rh", "Rh", "V", "V", "Rh", "V", "Rh", "Rh", "Si", "Si", "Rh", "Rh", "Rh", "Rh", "Si", "Si", "Si", "Si", "Rh", "Rh", "Si", "Rh", "Si", "Si", "Si", "Si", "Si", "Si", "Si", "Si", "Si", "Si", "Si", "Si", "Si", "Si", "Si", "Si", "Si", "Si", "Si", "Si", "Si", "Si", "Si", "Si", "Si", "Si", "Si", "Si", "Si", "Si", "Si", "Si", "Si", "Si", "Si", "Si", "Si", "Si", "Si", "Si", "Si", "Si", "Si", "Si", "Si", "Si", "Si", "Si", "Si", "Si", "Si", "Si", "Si", "Si", "Si", "Si", "Si", "Si", "Si", "Si", "Si", "Si", "Si", "Si", "Rh", "Si", "Rh", "Rh", "Si", "Rh", "Si", "Si", "Rh", "Rh", "Rh", "Si", "Si", "Si", "Rh", "Rh", "Rh", "V", "V", "V", "Rh", "Rh", "Rh", "Rh", "Rh", "Rh", "V", "V", "V", "Rh", "Rh", "Rh", "Rh", "Rh", "Rh", "Rh", "Rh", "Rh", "V", "V", "V", "Rh", "Rh", "Rh", "Rh", "Rh", "Rh", "Rh", "Rh", "Rh", "V", "V", "V", "Rh", "Rh", "Rh"], "cartesian_positions_angstrom": [[-6.698, 5.858, -14.438], [-2.909, 3.241, -14.334], [-4.154, 6.801, -14.265], [2.221, 5.055, -14.23], [-1.597, 7.747, -14.186], [-0.34, 4.219, -14.229], [-4.753, 4.54, -13.181], [-6.112, 8.421, -13.012], [-0.836, 1.868, -13.08], [0.351, 6.331, -13.004], [-3.541, 9.106, -12.975], [-2.328, 5.532, -12.75], [-6.848, 5.9, -12.152], [-2.485, 3.229, -12.066], [-4.636, 6.668, -11.563], [-0.268, 3.994, -11.473], [2.318, 5.223, -11.384], [-1.62, 8.435, -11.104], [-1.125, 6.203, -10.764], [-4.116, 8.831, -10.691], [-3.89, 4.667, -10.559], [-0.464, 1.825, -10.412], [1.007, 7.43, -10.079], [-6.689, 5.398, -9.85], [0.722, 5.084, -9.594], [-1.938, 4.599, -9.187], [-4.904, 6.936, -9.163], [-1.838, 8.812, -8.703], [-1.97, 2.463, -7.855], [-2.662, 6.628, -8.229], [-3.768, 9.924, -7.785], [-5.602, 8.439, -7.587], [-0.009, 4.014, -7.617], [-3.711, 4.007, -7.62], [-1.967, 6.739, -5.839], [-5.685, 6.896, -5.775], [-1.903, 1.34, -5.782], [-3.869, 5.408, -5.733], [0.094, 0.105, -5.731], [-0.009, 5.436, -5.755], [-3.846, 4.08, -3.846], [-3.846, 9.519, -3.846], [0.0, 4.08, -3.846], [-1.923, 8.159, -3.846], [1.923, 2.72, -3.846], [-1.923, 2.72, -3.846], [-1.923, 6.8, -1.923], [-5.77, 6.8, -1.923], [-1.923, 1.36, -1.923], [-3.846, 5.44, -1.923], [0.0, 0.0, -1.923], [0.0, 5.44, -1.923], [-3.846, 4.08, 0.0], [-3.846, 9.519, 0.0], [0.0, 4.08, 0.0], [-1.923, 8.159, 0.0], [1.923, 2.72, 0.0], [-1.923, 2.72, 0.0], [-1.923, 6.8, 1.923], [-5.77, 6.8, 1.923], [-1.923, 1.36, 1.923], [-3.846, 5.44, 1.923], [0.0, 0.0, 1.923], [0.0, 5.44, 1.923], [-3.846, 4.08, 3.846], [-3.846, 9.519, 3.846], [0.0, 4.08, 3.846], [-1.923, 8.159, 3.846], [1.923, 2.72, 3.846], [-1.923, 2.72, 3.846], [-1.936, 6.808, 5.831], [-5.778, 6.774, 5.716], [-1.91, 1.383, 5.8], [-3.852, 5.414, 5.79], [-0.004, -0.011, 5.759], [-0.001, 5.47, 5.766], [1.891, 2.765, 7.551], [-3.844, 9.471, 7.652], [-3.872, 4.021, 7.712], [-1.888, 2.756, 7.741], [0.003, 4.162, 7.712], [-1.952, 8.074, 7.864], [-5.835, 6.725, 9.332], [-3.901, 10.804, 9.571], [-3.912, 5.402, 9.6], [0.074, 5.57, 9.636], [-1.822, 1.496, 9.745], [-1.96, 6.794, 9.972], [1.96, 2.85, 11.02], [-5.049, 4.377, 11.42], [-3.589, 9.361, 11.465], [0.111, 4.362, 11.655], [-1.275, 2.45, 11.912], [-1.725, 7.497, 12.3], [2.853, 5.605, 12.396], [-6.341, 6.274, 12.684], [-3.337, 2.972, 12.638], [-4.127, 7.318, 12.747], [0.675, 6.101, 13.256], [1.885, 3.516, 13.344], [-4.011, 5.043, 13.535], [-2.605, 9.507, 13.86], [-1.584, 5.699, 13.925], [-0.097, 2.283, 14.006], [-1.997, 3.531, 14.69], [3.245, 5.484, 14.786], [-3.12, 7.334, 14.895], [-0.602, 8.14, 15.094], [-5.669, 6.42, 15.155], [0.556, 4.571, 15.235], [-5.189, 8.636, 16.184], [1.218, 6.778, 16.227], [-3.872, 4.982, 16.257], [-2.584, 9.58, 16.268], [-1.318, 5.858, 16.301], [-0.086, 2.271, 16.345], [3.18, 5.436, 17.651], [-1.962, 3.616, 17.638], [-3.266, 7.28, 17.615], [-5.802, 6.366, 17.638], [0.612, 4.533, 17.672], [-0.688, 8.163, 17.596], [-5.124, 8.631, 18.893], [1.264, 6.826, 18.92], [-3.872, 4.992, 18.939], [-2.591, 9.541, 18.948], [-0.008, 2.27, 19.0], [-1.323, 5.903, 18.93], [0.607, 4.545, 20.263], [-0.678, 8.177, 20.28], [-5.781, 6.345, 20.287], [3.161, 5.442, 20.273], [-1.959, 3.638, 20.266], [-3.232, 7.264, 20.237], [-0.056, 2.249, 21.645], [-1.3, 5.933, 21.515], [-2.609, 9.526, 21.616], [-5.164, 8.589, 21.537], [1.237, 6.82, 21.589], [-3.873, 5.008, 21.617], [-1.945, 3.585, 22.893], [-3.228, 7.269, 22.838], [3.146, 5.495, 22.954], [0.62, 4.526, 22.845], [-0.693, 8.175, 22.96], [-5.807, 6.368, 22.939]]}, "structure_relaxed_in_r2scan": {"lattice_angstrom": [[3.846, 5.44, 0.0], [-7.693, 5.44, 0.0], [1.562, -5.489, 38.497]], "species": ["Rh", "Rh", "Rh", "Rh", "Rh", "Rh", "V", "V", "Rh", "V", "Rh", "Rh", "Si", "Si", "Rh", "Rh", "Rh", "Rh", "Si", "Si", "Si", "Si", "Rh", "Rh", "Si", "Rh", "Si", "Si", "Si", "Si", "Si", "Si", "Si", "Si", "Si", "Si", "Si", "Si", "Si", "Si", "Si", "Si", "Si", "Si", "Si", "Si", "Si", "Si", "Si", "Si", "Si", "Si", "Si", "Si", "Si", "Si", "Si", "Si", "Si", "Si", "Si", "Si", "Si", "Si", "Si", "Si", "Si", "Si", "Si", "Si", "Si", "Si", "Si", "Si", "Si", "Si", "Si", "Si", "Si", "Si", "Si", "Si", "Si", "Si", "Si", "Si", "Si", "Si", "Si", "Si", "Rh", "Si", "Rh", "Rh", "Si", "Rh", "Si", "Si", "Rh", "Rh", "Rh", "Si", "Si", "Si", "Rh", "Rh", "Rh", "V", "V", "V", "Rh", "Rh", "Rh", "Rh", "Rh", "Rh", "V", "V", "V", "Rh", "Rh", "Rh", "Rh", "Rh", "Rh", "Rh", "Rh", "Rh", "V", "V", "V", "Rh", "Rh", "Rh", "Rh", "Rh", "Rh", "Rh", "Rh", "Rh", "V", "V", "V", "Rh", "Rh", "Rh"], "cartesian_positions_angstrom": [[-6.71, 5.856, -14.378], [-2.902, 3.243, -14.294], [-4.159, 6.795, -14.212], [2.204, 5.066, -14.208], [-1.624, 7.778, -14.151], [-0.32, 4.188, -14.204], [-4.786, 4.509, -13.102], [-6.094, 8.386, -13.01], [-0.853, 1.856, -13.04], [0.337, 6.362, -12.995], [-3.587, 9.108, -12.939], [-2.29, 5.518, -12.787], [-6.853, 5.913, -12.086], [-2.45, 3.267, -12.024], [-4.589, 6.614, -11.523], [-0.247, 3.987, -11.476], [2.304, 5.249, -11.369], [-1.786, 8.387, -11.03], [-1.19, 6.181, -10.738], [-4.232, 8.813, -10.647], [-3.997, 4.548, -10.462], [-0.535, 1.842, -10.351], [0.905, 7.437, -10.097], [-6.714, 5.403, -9.802], [0.711, 5.113, -9.588], [-1.984, 4.552, -9.192], [-4.917, 6.896, -9.129], [-1.855, 8.823, -8.632], [-1.996, 2.439, -7.872], [-2.669, 6.605, -8.214], [-3.771, 9.902, -7.746], [-5.622, 8.421, -7.576], [0.004, 4.059, -7.642], [-3.721, 3.987, -7.586], [-1.938, 6.729, -5.835], [-5.673, 6.888, -5.758], [-1.892, 1.348, -5.784], [-3.85, 5.414, -5.722], [0.1, 0.109, -5.714], [0.016, 5.436, -5.752], [-3.846, 4.08, -3.846], [-3.846, 9.519, -3.846], [0.0, 4.08, -3.846], [-1.923, 8.159, -3.846], [1.923, 2.72, -3.846], [-1.923, 2.72, -3.846], [-1.923, 6.8, -1.923], [-5.77, 6.8, -1.923], [-1.923, 1.36, -1.923], [-3.846, 5.44, -1.923], [0.0, 0.0, -1.923], [0.0, 5.44, -1.923], [-3.846, 4.08, 0.0], [-3.846, 9.519, 0.0], [0.0, 4.08, 0.0], [-1.923, 8.159, 0.0], [1.923, 2.72, 0.0], [-1.923, 2.72, 0.0], [-1.923, 6.8, 1.923], [-5.77, 6.8, 1.923], [-1.923, 1.36, 1.923], [-3.846, 5.44, 1.923], [0.0, 0.0, 1.923], [0.0, 5.44, 1.923], [-3.846, 4.08, 3.846], [-3.846, 9.519, 3.846], [0.0, 4.08, 3.846], [-1.923, 8.159, 3.846], [1.923, 2.72, 3.846], [-1.923, 2.72, 3.846], [-1.929, 6.808, 5.83], [-5.762, 6.769, 5.699], [-1.899, 1.383, 5.799], [-3.841, 5.411, 5.787], [0.007, -0.011, 5.766], [0.006, 5.479, 5.756], [1.902, 2.774, 7.513], [-3.828, 9.467, 7.663], [-3.858, 4.029, 7.71], [-1.874, 2.768, 7.731], [0.016, 4.168, 7.685], [-1.93, 8.073, 7.862], [-5.834, 6.728, 9.272], [-3.892, 10.813, 9.58], [-3.895, 5.42, 9.601], [0.125, 5.557, 9.615], [-1.801, 1.514, 9.728], [-1.924, 6.781, 9.969], [2.03, 2.724, 11.046], [-5.073, 4.4, 11.422], [-3.598, 9.355, 11.475], [0.006, 4.414, 11.675], [-1.295, 2.466, 11.896], [-1.741, 7.508, 12.323], [2.829, 5.626, 12.345], [-6.364, 6.252, 12.677], [-3.338, 2.981, 12.619], [-4.152, 7.321, 12.796], [0.644, 6.106, 13.243], [1.778, 3.553, 13.245], [-4.011, 5.027, 13.557], [-2.6, 9.499, 13.872], [-1.6, 5.681, 13.916], [-0.14, 2.272, 14.008], [-2.024, 3.538, 14.79], [3.24, 5.46, 14.732], [-3.146, 7.314, 14.918], [-0.595, 8.122, 15.096], [-5.687, 6.431, 15.164], [0.541, 4.563, 15.222], [-5.22, 8.637, 16.159], [1.216, 6.747, 16.227], [-3.889, 5.006, 16.271], [-2.582, 9.567, 16.258], [-1.327, 5.832, 16.298], [-0.074, 2.26, 16.328], [3.181, 5.429, 17.644], [-1.974, 3.607, 17.637], [-3.263, 7.285, 17.646], [-5.817, 6.362, 17.63], [0.619, 4.519, 17.674], [-0.698, 8.155, 17.562], [-5.126, 8.613, 18.899], [1.262, 6.812, 18.922], [-3.887, 4.986, 18.955], [-2.594, 9.535, 18.945], [-0.019, 2.26, 18.998], [-1.326, 5.91, 18.934], [0.608, 4.535, 20.267], [-0.677, 8.171, 20.277], [-5.787, 6.352, 20.287], [3.172, 5.444, 20.272], [-1.966, 3.632, 20.27], [-3.237, 7.258, 20.258], [-0.053, 2.269, 21.642], [-1.289, 5.914, 21.525], [-2.593, 9.52, 21.598], [-5.163, 8.606, 21.549], [1.249, 6.806, 21.586], [-3.869, 4.998, 21.618], [-1.956, 3.603, 22.884], [-3.226, 7.26, 22.846], [3.159, 5.483, 22.914], [0.633, 4.533, 22.867], [-0.686, 8.153, 22.947], [-5.824, 6.371, 22.942]]}}], "notes_on_the_results": {"notes": ["in all of its cells the two crystals have mixed, so the interface isn't abrupt: the barrier there is that of the mixed layer found, and not of the contact's own crystal and face, and the interface energy includes the heat of that reaction, as far as this thin cell and short search let it go", "the search could add or remove atoms at the chemical potentials given, as if from a reservoir, and the interface energy includes what that gained; had the two crystals been their only source, with pure elements left over, the same cells would give −0.76 J/m², or less if those elements reacted in turn"]}, "run_times": ["structure search with the learned potential PET-MAD, 4 runs (96 to 189 atoms): 586 to 1,196 s each on 16 vCPUs (AMD EPYC).", "r²SCAN relaxation in our DFT code, 2 runs (96 to 146 atoms): 84 to 141 s each on 16 vCPUs (Intel Xeon).", "r²SCAN single point in our DFT code (96 atoms): 365 s on 16 vCPUs (Intel Xeon).", "r²SCAN single point in our DFT code (146 atoms): 193 s on 16 vCPUs (AMD EPYC)."]}